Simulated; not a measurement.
{"formula": "CsPu3O9", "space_group": "P-1", "property": "orbital make-up of the electronic states", "method": {"name": "r²SCAN+U (U = 1 eV on Pu), with Löwdin's projections of the states", "program": "dft", "known_error": "We haven't tested it with a U on an f shell, and without a U another choice of orbitals often changes a share by 10 to 60% of itself, and typically moves a centre by 0.1 eV, or by 0.3 for an early metal's d and 0.7 for a metal's p."}, "notes": ["The DFT code projects the states on free atoms' orbitals, made orthogonal by Löwdin's method, and our own script averages over energy, so counts and shares are approximate.", "A shell's centre is the mean energy of the middle 80% of its filled states, over all its element's atoms, and its marks are the means around their 10% and 90% points. Its count includes its share of the bonds, so a formally empty shell has one too.", "What a shell has below the lowest energy that is counted, as in the 2s bands of N, O and F, is left out, so its count can be short.", "Energies are from the valence-band top, and states are counted down to −12 eV, or −17 for Cs 5p. A shell may have gaps between its marks, so its centre is a mean and needn't be a level. Weight in a distant band can pull a mark far out, and the centre too.", "The U lowers the filled states of the shell that it acts on and raises the empty ones, so these figures depend on its size.", "In reality the 5f states of Pu are much changed by spin–orbit coupling and by correlation, which are left out, so their figures are only a rough guide.", "The shares of the highest filled and the lowest empty state are means over any states that are degenerate with them. Those within 0.3 eV can differ, since a flatter band nearby can outweigh that state.", "The rest of the states lies in shells that aren't named, such as most elements' outer s, or in no orbital, as between the atoms. Most metals' empty p shells aren't projected on, so their neighbours' counts and shares take in part of that weight.", "The empty d shell of Cs isn't projected on, so the other atoms' shares take in part of that weight.", "The d shell of Pu is wide enough to take in part of the neighbours' states, so its weight in the filled states can be too high.", "These states are calculated without spin–orbit coupling, which would split Cs 5p.", "The remaining notes are on the crystal's structure and ground state.", "With spin–orbit coupling a gap in r²SCAN+U is usually too narrow, so it needn't be nearer the real one than the gap without.", "r²SCAN+U can choose the wrong magnetic order, or give one to a crystal that really has none.", "With a U, an order of the f orbitals can distort a crystal far more than it really does."], "caution": "The crystal's structure or ground state is in some doubt; see the notes after the results.", "values": {"filled_shells": {"Cs 5p": {"electrons_per_atom": 5.9, "centre_eV": -7.35, "lower_mark_eV": -7.7, "upper_mark_eV": -6.8}, "Pu 6d": {"electrons_per_atom": 1.5, "centre_eV": -3.89, "lower_mark_eV": -5.0, "upper_mark_eV": -2.3}, "Pu 5f": {"electrons_per_atom": 4.8, "centre_eV": -2.01, "lower_mark_eV": -3.7, "upper_mark_eV": -0.6}, "O 2p": {"electrons_per_atom": 4.4, "centre_eV": -3.02, "lower_mark_eV": -4.6, "upper_mark_eV": -1.2}}, "shares_within_0.3_eV_of_the_valence_band_top_percent": {"Pu 5f": 52, "O 2p": 43, "Pu 6d": 1, "the rest": 4}, "shares_within_0.3_eV_of_the_conduction_band_bottom_percent": {"Pu 5f": 80, "O 2p": 15, "Pu 6d": 1, "the rest": 3}, "shares_of_the_highest_filled_state_percent": {"Pu 5f": 55, "O 2p": 41, "the rest": 4}, "shares_of_the_lowest_empty_state_percent": {"Pu 5f": 93, "O 2p": 5, "the rest": 3}, "other_spins_edge_below_the_valence_band_top_eV": 0.66, "other_spins_edge_above_the_conduction_band_bottom_eV": 0.74, "top_and_bottom_have_opposite_spins": false}, "structure": {"cell": {"a": 7.939, "b": 7.98, "c": 8.137, "alpha": 89.66, "beta": 87.97, "gamma": 60.35}, "sites": [["Cs", "2i", 0.4937, 0.4936, 0.2484], ["Pu", "1a", 0, 0, 0], ["Pu", "1b", 0, 0, 0.5], ["Pu", "1c", 0, 0.5, 0], ["Pu", "1d", 0.5, 0, 0], ["Pu", "1f", 0.5, 0, 0.5], ["Pu", "1g", 0, 0.5, 0.5], ["O", "2i", 0.0559, 0.016, 0.7564], ["O", "2i", 0.073, 0.4892, 0.2788], ["O", "2i", 0.0894, 0.6759, 0.9622], ["O", "2i", 0.0894, 0.6958, 0.5328], ["O", "2i", 0.2603, 0.9191, 0.4454], ["O", "2i", 0.2613, 0.9079, 0.0462], ["O", "2i", 0.308, 0.2713, 0.9534], ["O", "2i", 0.3249, 0.2584, 0.5452], ["O", "2i", 0.4847, 0.0764, 0.2263]], "relaxed_in": "r²SCAN+U (U = 1 eV on Pu)", "starting_structure": "a calculated one from the Alexandria database"}, "ground_state": {"method": "r²SCAN+U", "program": "dft", "energy_above_hull_meV_per_atom": 91, "magnetic_order": "ferromagnetic"}, "notes_on_the_results": {"notes": ["The highest energy at which Cs 5p holds most of the states is −6.98 eV, and the next band begins 1.50 eV above that.", "The remaining notes are on the crystal's structure and ground state.", "The crystal's relaxation began in space group P6/mmm with 13 atoms in the primitive cell, and didn't keep that symmetry.", "The ground state's moments on plutonium are the spins alone, without the orbital moments that spin–orbit coupling brings. The real moments on plutonium, and their order, may be quite different, or they may vanish.", "The electrons with a U may settle in several states, and this is the lowest that a search found in this cell."]}, "run_times": {"this_property": ["r²SCAN+U single point with density of states (26 atoms, 100 k-points, 448-point k-mesh for the density of states, spin-polarised): 9.3 min on 16 vCPUs (Intel Xeon)."]}}